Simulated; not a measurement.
{"material": "Hf(0001) on SrO(001) (rock salt structure)", "family": "metal films on ceramics with which they would react", "design": {"metal": "Hf(0001)", "substrate": "SrO(001)"}, "interface": "Hf(0001) on SrO(001) (rock salt structure)", "metal_structure": "hcp", "model": "A clean film on a clean face, at 0 K. It is strained to a common cell with at least six of its atoms to a layer, and never to a smaller one or a multiple of that, even where the two lattices match, so it usually meets the face at many different sites. The work of adhesion is the work to part them, or twice the metal's surface energy if that is less. The contact angle follows from it by the Young–Dupré equation.", "method": "r²SCAN+rVV10 with PAW at 450 eV, in the DFT code. The learned potential PET-MAD searched for the face's reconstruction and the film's placing, and DFT relaxed the lowest that it found, with the ceramic's lower half held and the film's outer layers rigid. There is no dipole correction. Each material's crystal and surface energy, and an insulator's band edges, were calculated once beforehand, and aren't among this design's timed runs.", "check_against_measurements": {"summary": "This method failed its check. On 45 pairs that would react, changes in the work of adhesion were 1.3 J/m² from those of liquid drops, mostly read at second hand, where 0.45 was allowed and predicting none gives 0.94. Under half of the large changes had the right sign. The drops' works were divided by 0.78, for temperature. A real drop lies on the products of its reaction, while this film lies on the unreacted crystal. The angle was not scored, and the height and any barrier are unchecked.", "properties": {}}, "warnings": ["A barrier below about 1 eV may be no barrier at all, since r²SCAN's Fermi level stops near its own conduction edge, which lies up to 0.8 eV below HSE06's."], "work_of_adhesion_J_per_m2": 1.2, "work_to_part_J_per_m2": 1.2, "work_to_part_before_sides_relax_J_per_m2": 2.64, "work_to_part_by_PET_MAD_J_per_m2": 1.04, "given_back_as_sides_relax_J_per_m2": {"film": 0.82, "ceramic": 0.62}, "contact_angle_degrees": 117, "metal_surface_energy_J_per_m2": 2.17, "ceramic_surface_energy_mean_of_both_faces_J_per_m2": 0.76, "first_layer_above_highest_ceramic_atom_angstrom": 2.52, "first_layer_to_nearest_ceramic_atom": {"Hf–O": {"least_angstrom": 2.08, "mean_angstrom": 3.08, "film_atoms": 15, "film_atoms_near_the_least": 7, "near_means_within_angstrom": 0.35}, "Hf–Sr": {"least_angstrom": 3.17, "mean_angstrom": 3.4, "film_atoms": 15, "film_atoms_near_the_least": 12, "near_means_within_angstrom": 0.35}}, "in_the_top_angstrom_of_a_cell_of_the_bare_face": "1 Sr and 1 O", "area_angstrom2": 132.1, "film_principal_strains": [0.0205, -0.0181], "angle_as_laid_between_film_shortest_in_plane_bond_and_face_shortest_repeat_degrees": 4.4, "k_mesh": [2, 2, 1], "electron_barrier_with_HSE06_edges_eV": 0.56, "ceramic_HSE06_gap_on_its_mesh_eV": 4.79, "barrier_range_over_the_middle_atoms_eV": 0.95, "barrier_definition": "The bulk's HSE06 conduction edge, lined up on the electrostatic potential at the slab's middle atoms, less the slab's r²SCAN+rVV10 Fermi level. The range is the span of those atoms' line-ups. That span is between single sites of a thin, relaxed slab, and isn't the mean's error. In 173 test designs the innermost atoms alone moved the mean by at most about 0.25 eV.", "bulk_HSE06_and_r2SCAN_edges_seconds_on_16_CPUs": 6, "structure_relaxed_by_PET_MAD": {"cell_angstrom": [[3.635, 10.904, 0.0], [-10.904, 3.635, 0.0], [0.0, 0.0, 29.445]], "elements": ["O", "O", "O", "O", "O", "O", "O", "O", "O", "O", "Sr", "Sr", "Sr", "Sr", "Sr", "Sr", "Sr", "Sr", "Sr", "Sr", "O", "O", "O", "O", "O", "O", "O", "O", "O", "O", "Sr", "Sr", "Sr", "Sr", "Sr", "Sr", "Sr", "Sr", "Sr", "Sr", "O", "O", "O", "O", "O", "O", "O", "O", "O", "O", "Sr", "Sr", "Sr", "Sr", "Sr", "Sr", "Sr", "Sr", "Sr", "Sr", "O", "O", "O", "O", "O", "O", "O", "O", "O", "O", "Sr", "Sr", "Sr", "Sr", "Sr", "Sr", "Sr", "Sr", "Sr", "Sr", "Hf", "Hf", "Hf", "Hf", "Hf", "Hf", "Hf", "Hf", "Hf", "Hf", "Hf", "Hf", "Hf", "Hf", "Hf", "Hf", "Hf", "Hf", "Hf", "Hf", "Hf", "Hf", "Hf", "Hf", "Hf", "Hf", "Hf", "Hf", "Hf", "Hf", "Hf", "Hf", "Hf", "Hf", "Hf", "Hf", "Hf", "Hf", "Hf", "Hf", "Hf", "Hf", "Hf", "Hf", "Hf", "Hf", "Hf", "Hf", "Hf", "Hf", "Hf", "Hf", "Hf", "Hf", "Hf", "Hf", "Hf", "Hf", "Hf", "Hf"], "positions_angstrom": [[-5.452, 5.451, 5.555], [-5.452, 9.086, 5.555], [-5.452, 12.721, 5.555], [-1.817, 5.451, 5.555], [-1.817, 9.086, 5.555], [-1.817, 12.721, 5.555], [-9.087, 5.451, 5.555], [-9.087, 9.086, 5.555], [1.817, 9.086, 5.555], [-1.817, 1.817, 5.555], [-7.27, 3.634, 5.5], [-7.27, 7.269, 5.5], [-7.27, 10.904, 5.5], [-3.635, 3.634, 5.5], [-3.635, 7.269, 5.5], [-3.635, 10.904, 5.5], [-7.27, 14.538, 5.5], [-0.0, 3.634, 5.5], [-0.0, 7.269, 5.5], [-0.0, 10.904, 5.5], [-7.27, 3.635, 8.036], [-7.27, 7.27, 8.036], [-7.27, 10.904, 8.036], [-3.635, 3.635, 8.036], [-3.635, 7.27, 8.036], [-3.635, 10.904, 8.036], [-0.0, 0.0, 8.036], [-0.0, 3.635, 8.036], [-0.0, 7.27, 8.036], [-0.0, 10.904, 8.036], [-5.452, 5.452, 8.036], [-5.452, 9.087, 8.036], [-5.452, 12.722, 8.036], [-1.817, 5.452, 8.036], [-1.817, 9.087, 8.036], [-5.452, 1.817, 8.036], [-9.087, 5.452, 8.036], [1.817, 5.452, 8.036], [1.817, 9.087, 8.036], [-1.817, 1.817, 8.036], [-5.442, 5.519, 10.623], [-5.446, 9.088, 10.841], [-5.508, 12.704, 10.672], [-1.788, 5.437, 10.657], [-1.865, 9.121, 10.784], [-5.455, 1.748, 10.659], [-9.123, 5.47, 10.687], [1.866, 5.421, 10.767], [1.833, 9.126, 10.723], [-1.776, 1.779, 10.683], [-7.26, 3.632, 10.509], [-7.251, 7.279, 10.632], [-7.269, 10.896, 10.651], [-3.609, 3.632, 10.534], [-3.618, 7.267, 10.62], [-3.636, 10.905, 10.636], [-0.028, 0.003, 10.548], [0.038, 3.642, 10.577], [-0.011, 7.261, 10.615], [-0.038, 10.903, 10.584], [-7.28, 3.632, 12.861], [-7.19, 7.096, 13.658], [-7.167, 11.068, 13.584], [-3.564, 3.622, 12.896], [-3.656, 7.049, 13.652], [-3.662, 11.164, 13.688], [-11.131, 3.642, 13.662], [0.183, 3.489, 13.648], [-0.026, 7.24, 12.994], [-0.106, 11.058, 13.698], [-5.422, 5.267, 13.147], [-5.419, 9.088, 13.51], [-5.439, 12.914, 13.188], [-1.752, 5.351, 13.25], [-1.78, 8.939, 13.507], [-1.817, 12.912, 13.246], [-8.994, 5.343, 13.232], [-9.116, 9.206, 13.455], [1.667, 9.055, 13.275], [-1.883, 1.908, 13.24], [-2.117, 9.007, 16.746], [-3.678, 11.418, 15.735], [-6.965, 11.401, 15.687], [-9.828, 12.19, 16.598], [-1.924, 14.973, 16.507], [-4.83, 14.737, 16.467], [-7.731, 14.53, 15.756], [-0.125, 11.191, 15.768], [-0.181, 17.609, 15.721], [-3.502, 17.729, 15.726], [-6.947, 17.834, 15.74], [1.016, 14.417, 16.477], [-1.706, 20.051, 16.781], [-5.072, 20.169, 16.758], [-8.089, 20.578, 16.569], [-0.458, 9.767, 18.948], [-1.89, 12.569, 18.517], [-5.081, 12.748, 18.696], [-8.158, 13.14, 18.81], [-0.255, 15.253, 18.936], [-3.428, 15.441, 18.958], [-6.572, 15.744, 18.732], [-9.643, 15.919, 18.672], [1.324, 17.906, 18.916], [-1.751, 17.996, 18.812], [-4.831, 18.26, 18.875], [-7.962, 18.626, 18.807], [-3.65, 10.009, 19.013], [-6.923, 10.248, 18.951], [-6.453, 21.383, 19.014], [-2.187, 8.835, 21.431], [-3.641, 11.743, 21.431], [-6.791, 11.985, 21.431], [-9.941, 12.227, 21.431], [-1.945, 14.408, 21.431], [-5.095, 14.65, 21.431], [-8.245, 14.893, 21.431], [-0.491, 11.5, 21.431], [-0.249, 17.074, 21.431], [-3.399, 17.316, 21.431], [-6.549, 17.558, 21.431], [1.205, 14.166, 21.431], [-1.703, 19.981, 21.431], [-4.853, 20.224, 21.431], [-8.003, 20.466, 21.431], [-0.572, 9.643, 23.945], [-2.026, 12.55, 23.945], [-5.176, 12.793, 23.945], [-8.326, 13.035, 23.945], [-0.33, 15.216, 23.945], [-3.48, 15.458, 23.945], [-6.63, 15.7, 23.945], [-9.78, 15.943, 23.945], [1.367, 17.881, 23.945], [-1.784, 18.124, 23.945], [-4.934, 18.366, 23.945], [-8.084, 18.608, 23.945], [-3.722, 9.885, 23.945], [-6.872, 10.127, 23.945], [-6.388, 21.274, 23.945]]}, "structure_relaxed_by_DFT": {"cell_angstrom": [[3.635, 10.904, 0.0], [-10.904, 3.635, 0.0], [0.0, 0.0, 29.445]], "elements": ["O", "O", "O", "O", "O", "O", "O", "O", "O", "O", "Sr", "Sr", "Sr", "Sr", "Sr", "Sr", "Sr", "Sr", "Sr", "Sr", "O", "O", "O", "O", "O", "O", "O", "O", "O", "O", "Sr", "Sr", "Sr", "Sr", "Sr", "Sr", "Sr", "Sr", "Sr", "Sr", "O", "O", "O", "O", "O", "O", "O", "O", "O", "O", "Sr", "Sr", "Sr", "Sr", "Sr", "Sr", "Sr", "Sr", "Sr", "Sr", "O", "O", "O", "O", "O", "O", "O", "O", "O", "O", "Sr", "Sr", "Sr", "Sr", "Sr", "Sr", "Sr", "Sr", "Sr", "Sr", "Hf", "Hf", "Hf", "Hf", "Hf", "Hf", "Hf", "Hf", "Hf", "Hf", "Hf", "Hf", "Hf", "Hf", "Hf", "Hf", "Hf", "Hf", "Hf", "Hf", "Hf", "Hf", "Hf", "Hf", "Hf", "Hf", "Hf", "Hf", "Hf", "Hf", "Hf", "Hf", "Hf", "Hf", "Hf", "Hf", "Hf", "Hf", "Hf", "Hf", "Hf", "Hf", "Hf", "Hf", "Hf", "Hf", "Hf", "Hf", "Hf", "Hf", "Hf", "Hf", "Hf", "Hf", "Hf", "Hf", "Hf", "Hf", "Hf", "Hf"], "positions_angstrom": [[-5.452, 5.451, 5.555], [-5.452, 9.086, 5.555], [-5.452, 12.721, 5.555], [-1.817, 5.451, 5.555], [-1.817, 9.086, 5.555], [-1.817, 12.721, 5.555], [-9.087, 5.451, 5.555], [-9.087, 9.086, 5.555], [1.817, 9.086, 5.555], [-1.817, 1.817, 5.555], [-7.27, 3.634, 5.5], [-7.27, 7.269, 5.5], [-7.27, 10.904, 5.5], [-3.635, 3.634, 5.5], [-3.635, 7.269, 5.5], [-3.635, 10.904, 5.5], [-7.27, 14.538, 5.5], [-0.0, 3.634, 5.5], [-0.0, 7.269, 5.5], [-0.0, 10.904, 5.5], [-7.27, 3.635, 8.036], [-7.27, 7.27, 8.036], [-7.27, 10.904, 8.036], [-3.635, 3.635, 8.036], [-3.635, 7.27, 8.036], [-3.635, 10.904, 8.036], [0.0, 0.0, 8.036], [0.0, 3.635, 8.036], [0.0, 7.27, 8.036], [0.0, 10.904, 8.036], [-5.452, 5.452, 8.036], [-5.452, 9.087, 8.036], [-5.452, 12.722, 8.036], [-1.817, 5.452, 8.036], [-1.817, 9.087, 8.036], [-5.452, 1.817, 8.036], [-9.087, 5.452, 8.036], [1.817, 5.452, 8.036], [1.817, 9.087, 8.036], [-1.817, 1.817, 8.036], [-5.446, 5.518, 10.582], [-5.448, 9.089, 10.801], [-5.507, 12.702, 10.635], [-1.798, 5.438, 10.605], [-1.871, 9.125, 10.723], [-5.454, 1.75, 10.61], [-9.125, 5.478, 10.652], [1.871, 5.418, 10.714], [1.832, 9.129, 10.685], [-1.773, 1.779, 10.648], [-7.257, 3.633, 10.481], [-7.252, 7.276, 10.66], [-7.28, 10.903, 10.674], [-3.605, 3.637, 10.51], [-3.618, 7.256, 10.647], [-3.641, 10.907, 10.66], [-0.029, 0.002, 10.576], [0.032, 3.653, 10.61], [-0.015, 7.258, 10.585], [-0.037, 10.9, 10.621], [-7.289, 3.622, 12.785], [-7.184, 7.082, 13.602], [-7.173, 11.1, 13.554], [-3.568, 3.618, 12.83], [-3.688, 7.037, 13.599], [-3.653, 11.153, 13.615], [-11.091, 3.651, 13.622], [0.154, 3.492, 13.612], [-0.043, 7.217, 12.909], [-0.088, 11.04, 13.61], [-5.43, 5.235, 13.106], [-5.434, 9.083, 13.466], [-5.414, 12.916, 13.154], [-1.762, 5.369, 13.263], [-1.826, 8.94, 13.447], [-1.811, 12.902, 13.194], [-8.988, 5.331, 13.204], [-9.119, 9.208, 13.434], [1.618, 9.031, 13.269], [-1.897, 1.914, 13.204], [-2.092, 8.953, 16.606], [-3.629, 11.396, 15.681], [-6.962, 11.438, 15.628], [-9.802, 12.186, 16.546], [-1.903, 14.881, 16.428], [-4.828, 14.721, 16.456], [-7.745, 14.549, 15.696], [-0.155, 11.17, 15.708], [-0.247, 17.61, 15.676], [-3.475, 17.696, 15.691], [-6.937, 17.832, 15.696], [1.058, 14.263, 16.478], [-1.723, 20.042, 16.645], [-5.095, 20.167, 16.639], [-8.14, 20.537, 16.529], [-0.455, 9.764, 18.822], [-1.849, 12.58, 18.465], [-5.034, 12.72, 18.628], [-8.073, 13.155, 18.694], [-0.261, 15.315, 18.814], [-3.382, 15.491, 18.853], [-6.616, 15.804, 18.619], [-9.638, 15.834, 18.618], [1.291, 17.95, 18.814], [-1.764, 18.046, 18.733], [-4.831, 18.253, 18.76], [-7.951, 18.621, 18.742], [-3.6, 10.034, 18.833], [-6.919, 10.275, 18.797], [-6.448, 21.372, 18.889], [-2.188, 8.846, 21.308], [-3.642, 11.753, 21.308], [-6.792, 11.996, 21.308], [-9.942, 12.238, 21.308], [-1.946, 14.419, 21.308], [-5.096, 14.661, 21.308], [-8.246, 14.903, 21.308], [-0.492, 11.511, 21.308], [-0.25, 17.084, 21.308], [-3.4, 17.326, 21.308], [-6.55, 17.569, 21.308], [1.204, 14.176, 21.308], [-1.704, 19.992, 21.308], [-4.854, 20.234, 21.308], [-8.004, 20.477, 21.308], [-0.573, 9.653, 23.822], [-2.027, 12.561, 23.822], [-5.177, 12.803, 23.822], [-8.327, 13.046, 23.822], [-0.331, 15.226, 23.822], [-3.481, 15.469, 23.822], [-6.631, 15.711, 23.822], [-9.781, 15.953, 23.822], [1.366, 17.892, 23.822], [-1.784, 18.134, 23.822], [-4.935, 18.376, 23.822], [-8.085, 18.619, 23.822], [-3.723, 9.896, 23.822], [-6.873, 10.138, 23.822], [-6.388, 21.284, 23.822]]}, "notes_on_the_results": {"warnings": ["The ceramic's top, from which the height is taken, is at its highest O, and 0.46 Å above the bare face's. Of the atoms in its outer 1 Å, 7 of 10 O have risen by 0.45 to 0.52 Å, 5 of 10 Sr have risen by 0.10 to 0.31 Å and 3 of 10 O have sunk by 0.19 to 0.31 Å. The rest have kept their heights within 0.1 Å.", "By PET-MAD's energies of known phases, these two would react, by 0.05 eV an atom. This is their contact before any new phase has grown."]}, "run_times": ["search of a film's placings with PET-MAD (140 atoms): 113 s on 16 vCPUs (AMD EPYC).", "r²SCAN+rVV10 relaxation of a slab, 6 runs (60 to 140 atoms): 61 to 1,549 s each on 16 vCPUs (AMD EPYC, Intel Xeon).", "r²SCAN+rVV10 levels of a slab (140 atoms): 136 s on 16 vCPUs (AMD EPYC)."]}